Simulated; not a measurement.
{"formula": "MgFe2O4", "space_group": "Fd-3m", "property": "surface energy and band edges", "of": {"face": "(3 1 0)", "termination": "half a plane of FeO2, with O at 0.56 Å beneath it as cut"}, "method": {"name": "r²SCAN+U (U = 2.5 eV on Fe) on a slab, with HSE06 for the band edges that are marked so", "program": "dft", "known_error": "Magnets with a gap are untested, and on ten faces of other crystals ionisation energies were on average 0.8 eV too low in r²SCAN and 0.4 eV off in HSE06, and up to 1.7 and 1.1 too low. No slab in those tests had a U."}, "notes": ["The slab was started in the crystal's magnetic order, and no other was tried at the face.", "The band edges are the crystal's own, and leave out the face's states in the gap.", "The moments are sizes, for each element's outermost atoms, however deep those lie. Each is within a sphere whose radius is about 0.4 of its atom's shortest bond, so a change in that bond at the face changes the value by that alone.", "The cut leaves half of one plane on each side, and a face that ends in a whole plane can have very different values.", "The cut breaks 14.1 Fe–O (2.03 to 2.04 Å) and 5.3 Mg–O (1.98 Å) bonds per nm², for the two new faces together.", "With a U, the d or f electrons at a face may have several states, and no other was sought.", "The slab is bare and stoichiometric. A learned potential (PET-OMat) chose its cut and starting positions, from which r²SCAN+U relaxed it, with its middle held. A reconstruction may have been missed.", "The remaining notes are on the crystal's structure and ground state.", "A real form can lie above another if it is made at high pressure or temperature. DFT can also misrank two forms, as r²SCAN puts rutile above anatase, and hcp Co above bcc.", "In our tests on oxides, the gap in r²SCAN with a U missed measured ones by 0.5 eV on average, and was about as often too wide as too narrow.", "r²SCAN+U can choose the wrong magnetic order, or give one to a crystal that really has none."], "caution": "Some of these results are doubtful; see the notes after them.", "values": {"surface_energy_J_per_m2": 1.49, "ionisation_energy_eV": 6.25, "electron_affinity_eV": 4.27, "ionisation_energy_hse06_eV": 6.93, "electron_affinity_hse06_eV": 4.01, "gap_at_face_eV": 1.4, "filled_surface_states_above_valence_top_eV": 0.59, "tensile_surface_stress_averaged_over_directions_N_per_m": 0.2, "outer_atoms_move_out_from_slab_middle_A": {"O": 0.0, "Fe": -0.28}, "moment_within_spheres_of_topmost_atoms_μB": {"Fe": 3.65}, "their_moment_within_spheres_in_the_crystal_μB": {"Fe": 4.03}}, "structure": {"origin_choice": 2, "cell": {"a": 8.468}, "sites": [["Mg", "8a", 0.125, 0.125, 0.125], ["Fe", "16d", 0.5, 0.5, 0.5], ["O", "32e", 0.26, 0.26, 0.26]], "relaxed_in": "r²SCAN+U (U = 2.5 eV on Fe)", "starting_structure": "a calculated one from the Materials Project", "slab": {"atoms": 168, "thickness_A": 16.1, "surface_cell": {"a": 8.48, "b": 13.38, "gamma": 90.0}}}, "ground_state": {"method": "r²SCAN+U", "program": "dft", "energy_above_hull_meV_per_atom": 44, "magnetic_order": "antiferromagnetic"}, "notes_on_the_results": {"notes": ["Relaxing forms new Mg–O bonds of 2.07 Å in place of severed ones.", "It moves Mg atoms by up to 1.4 Å, so the values are of a face that has rearranged, and may no longer end as it was cut.", "The remaining notes are on the crystal's structure and ground state.", "The crystal lies 44 meV per atom above another structure of this formula, one from the Materials Project in space group P4_122."]}, "run_times": {"this_property": ["The learned potential PET-OMat, first guess at the structure, which DFT may not use (28 atoms): 11 s on 4 vCPUs (AMD EPYC).", "The learned potential PET-OMat, screening and relaxations of candidate slabs, 4 runs: from 67 s (at most 96 atoms, 1 face) to 3.5 min (at most 200 atoms, 3 faces) on 16 vCPUs, summing to 9.3 min.", "r²SCAN+U relaxation in a fixed cell, 7 runs (spin-polarised, cell with vacuum): from 50 s (56 atoms, 6 k-points, 6 steps) to 8.1 min (84 atoms, 49 k-points, 5 steps) on 16 vCPUs (AMD EPYC), summing to 24 min.", "r²SCAN+U single point, 13 runs (spin-polarised): from 24 s (28 atoms, 54 k-points) to 10 min (84 atoms, 100 k-points, cell with vacuum) on 16 vCPUs (AMD EPYC), summing to 37 min.", "r²SCAN+U single point, 2 runs (28 atoms, spin-polarised): 22 s (48 k-points) and 31 s (60 k-points) on 4 vCPUs (AMD EPYC).", "r²SCAN+U single point with band energies, 2 runs (spin-polarised, cell with vacuum): 3.6 min (84 atoms, 12 k-points, bands at 22 k-points) and 12 min (168 atoms, 6 k-points, bands at 17 k-points) on 16 vCPUs (AMD EPYC).", "r²SCAN+U single point with band energies (28 atoms, 32 k-points, bands at 1 k-point, spin-polarised): 15 s on 4 vCPUs (AMD EPYC).", "HSE06 single point, 4 runs (spin-polarised): from 49 s (28 atoms, 32 k-points) to 11 min (56 atoms, 16 k-points, cell with vacuum) on 16 vCPUs (AMD EPYC), summing to 23 min.", "Together these used 29 vCPU-hours.", "These runs were for 4 cuts of its faces together."]}}